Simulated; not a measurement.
{"formula": "Na8SnSi6O18", "space_group": "R-3m", "property": "elastic stiffness", "method": {"name": "r²SCAN, from the stresses under strains of about 1% with the atoms relaxed, at 0 K", "program": "dft", "known_error": "In our tests of r²SCAN on semiconductors and insulators without moments, the bulk modulus was typically 6% from the measured one (167 crystals), and the shear modulus 4%, mostly too high (57)."}, "notes": ["The constants are the independent ones, in Voigt's notation, with x along a and y in the plane of a and b.", "The first three moduli are a polycrystal's, as Hill's means of Reuss's and Voigt's bounds, and they give the sound speeds and the Debye temperature. The hydrostatic bulk modulus is a single crystal's, in the limit of zero pressure. The minimum conductivity is Cahill's estimate of what vibrations alone would carry in the same solid fully disordered, at high temperature, and isn't the crystal's.", "An elastically stable crystal can still have unstable vibrations.", "The values leave out spin–orbit coupling.", "The remaining notes are on the crystal's structure and ground state.", "The gap in r²SCAN is typically 20 to 30% too narrow, by our tests."], "structure": {"cell": {"a": 10.195, "c": 13.205}, "sites": [["Na", "6c", 0, 0, 0.2433], ["Na", "9d", 0.5, 0, 0.5], ["Na", "9e", 0.5, 0, 0], ["Sn", "3a", 0, 0, 0], ["Si", "18h", 0.1522, 0.8478, 0.5692], ["O", "18g", 0.2578, 0, 0.5], ["O", "18h", 0.0894, 0.9106, 0.099], ["O", "18h", 0.1125, 0.8875, 0.6761]], "relaxed_in": "r²SCAN", "starting_structure": "a calculated one from the Materials Project"}, "values": {"bulk_modulus_GPa": 114, "shear_modulus_GPa": 58.5, "young_modulus_GPa": 150, "poisson_ratio": 0.28, "elastically_stable": true, "elastic_constants_GPa": {"C11": 211, "C12": 84.1, "C13": 65.8, "C33": 179, "C44": 51.8, "C14": 4.4}, "density_g_per_cm3": 3.18, "hydrostatic_bulk_modulus_GPa": 113, "bulk_modulus_bounds_GPa": [113, 115], "shear_modulus_bounds_GPa": [58.0, 59.0], "universal_anisotropy_index": 0.1, "bulk_over_shear_modulus": 1.95, "young_moduli_along_x_y_z_GPa": [167, 167, 149], "linear_compressibilities_along_x_y_z_per_TPa": [2.56, 2.56, 3.71], "longitudinal_sound_speed_km_per_s": 7.77, "transverse_sound_speed_km_per_s": 4.29, "mean_sound_speed_km_per_s": 4.78, "debye_temperature_K": 621, "minimum_lattice_thermal_conductivity_W_per_m_K": 1.7}, "ground_state": {"method": "r²SCAN", "program": "dft", "energy_above_hull_meV_per_atom": 0, "magnetic_order": "none"}, "run_times": {"this_property": ["r²SCAN relaxation in a fixed cell for the elastic constants, 5 runs (33 atoms, 54 k-points): from 10 s (2 steps) to 23 s (5 steps) on 16 vCPUs (AMD EPYC), summing to 94 s."]}}